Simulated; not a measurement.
{"formula": "Mo4InAlC2", "space_group": "P-6m2", "property": "optical response and colour of a metal", "method": {"name": "r²SCAN", "program": "dft", "known_error": "In our tests on 21 metals, its reflectance near 633 nm missed the measured one by 4 percentage points in the median, but by 19 to 28 in copper, TiN and AuAl₂, and in an earlier test by 38 in VN."}, "notes": ["The spectrum is that of independent particles, without local fields or spin–orbit coupling. The free electrons' damping isn't calculated, but taken as 0.1 eV. The transitions between bands are smeared by 0.1 eV, and their lifetimes, which would smooth peaks and dips, are left out.", "A reflectance is a flat surface's at normal incidence, and the colour is that of its mirror reflection in daylight. They and ε are means over polarisations. The film is free-standing and has that mean ε, and the sunlight is AM1.5G. The sphere is far smaller than the wavelength, and a value for a range is a mean over photon energy. The dip is the lowest clear local minimum from 390 to 750 nm, and its place is only rough.", "The lowest plasmon is taken as the first energy at which ε₁ rises through zero with an ε₂ under 2, or under 5 if that zero is sharp. The strongest peak of energy loss can lie far higher. Over 8 eV ε₁ often grazes zero, so the plasmon can be many eV wide, and another zero could have counted. Its energy hasn't been tested against measurement."], "structure": {"cell": {"a": 3.058, "c": 13.705}, "sites": [["Mo", "2g", 0, 0, 0.3446], ["Mo", "2h", "1/3", "2/3", 0.1741], ["In", "1a", 0, 0, 0], ["Al", "1d", "1/3", "2/3", 0.5], ["C", "2i", "2/3", "1/3", 0.2584]], "relaxed_in": "r²SCAN", "starting_structure": "a calculated one from the Open Quantum Materials Database"}, "values": {"unscreened_plasma_energy_of_free_electrons_eV": 4.66, "least_unscreened_plasma_energy_over_polarisations_eV": 1.66, "polarisation_of_plasmon_and_onset": "across c", "lowest_plasmon_eV": 19.25, "interband_onset_eV": null, "reflectance_percent": {"450 nm": 45, "550 nm": 40, "633 nm": 56, "650 nm": 58}, "permittivity_at_633_nm": {"ε1": 0.05, "ε2": 11}, "dip_in_reflectance": {"wavelength_nm": 520, "reflectance_percent": 39}, "interband_ε2": {"0.5 eV": 34, "0.75 eV": 22, "1 eV": 21, "1.25 eV": 28, "1.5 eV": 33, "2 eV": 11, "3 eV": 18, "5 eV": 11}, "colour_CIELAB": {"L*": 72, "a*": 11, "b*": -1, "C*": 11}, "sunlight_absorbed_by_an_opaque_piece_percent": 45, "daylight_through_a_10_nm_film_percent": 35, "width_of_hyperbolic_range_eV": 0.0, "absorption_of_a_small_sphere_in_water_um2_per_um3": {"400 to 700 nm": 13, "700 to 1350 nm": 4.2}, "mean_interband_ε2_from_800_to_2500_nm": 26}, "ground_state": {"method": "r²SCAN", "program": "dft", "energy_above_hull_meV_per_atom": 96, "magnetic_order": "none"}, "notes_on_the_results": {"notes": ["The free electrons' plasma energy is 4.66 eV (5.6 across c and 1.7 along c). The plasmon is given for light polarised across c, where the crystal conducts best. That polarisation's ε₁ first rises through zero at 1.06 eV, but with an ε₂ of 28 that is too damped to count as a plasmon. The lowest zero that is sharp, or has little loss, is the plasmon at 19.25 eV.", "Up to 8 eV, the mean ε₂ of the transitions between bands has local peaks of 34 at 1.4 eV, 21 at 3.2 eV and 15 at 6.0 eV. For light polarised across c, the ε₂ of the transitions between bands is already over 1 at 0.3 eV, the lowest energy that is looked at, so no onset is given. A clear window, in which it stays under 1 just above the plasmon, is looked for only where the plasmon lies under 5 eV.", "At 633 nm, by axis, ε is −7.5 + 10i across c and 15 + 14i along c. Depending on the polarisation, it reflects 62% across c and 44% along c, a contrast of 18 points.", "Between 0.5 and 5 eV, a small sphere of it in water absorbs with its most prominent peak at 2.09 eV, where its cross-section for each volume is 19 μm² per μm³ and ε is −2.5 + 8.4i for the polarisation that absorbs most. By 5 eV that cross-section has risen further, to 41. The sphere's plasmon needs ε₁ near −3.5 and a small ε₂.", "From 1.40 eV to 2.17 eV, ε₁ is negative for one polarisation and positive for another, and that is the widest of several such stretches. But to count as hyperbolic it has to be larger in size than ε₂ in both, and no such range is 0.05 eV wide. Within that stretch it comes nearest at 1.84 eV, where ε is −12 + 14i across c and 12 + 14i along c."]}, "run_times": {"this_property": ["r²SCAN single point with independent-particle optics (8 atoms, 784 k-points, 98 bands, k·p interpolation between the k-points): 95 s on 4 vCPUs (Intel Xeon)."]}}